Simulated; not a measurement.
{"series": "SiH2Cl2* → SiHCl2* + H* on CsCl-type RuSi(110)", "what_changes": "the layer that covers the face", "about": "These values are gathered from the members' own records, and the series may have further members that aren't given here. A pair of members is compared in the methods that have both. The methods disagree on it if two put it in opposite orders, each by more than any stated margin, and it's otherwise too close to tell if one is within that margin. Signs are counted likewise. A percentage is null where the mean size is within the margin. Agreement between methods doesn't show that they're right.", "quantities": [{"quantity": "the top above the free molecule, in eV", "methods_and_checks": ["Plane-wave PAW DFT. rev-vdW-DF2 made the structures and vibrations, from starts that learned potentials proposed, and r²SCAN+rVV10, optB88-vdW and RPBE are single points on those structures. optB88-vdW is close kin to rev-vdW-DF2, so their agreement shows little. RPBE has no dispersion, so it binds large fragments too weakly, to the slab and to each other. A star marks what is adsorbed. Energies are electronic, with no zero-point energy unless they say so. PET-MAD ran with D3 dispersion. A covered cell keeps its whole layer, and no barrier to getting through that is counted. Against 15 barriers of small molecules on Ru, Rh, Ir and NiAl, derived from measurements (three are those of functionals that match molecular beams, one of them RPBE), the mean absolute error was 0.41 eV (46% of the mean size) in rev-vdW-DF2, 0.50 (55%) in r²SCAN+rVV10, 0.35 (39%) in optB88-vdW and 0.16 (18%) in RPBE. On average rev-vdW-DF2 put the 7 from the gas 0.56 eV (77%) too low, the 5 splittings on the surface 0.29 eV (31%) too low and the 3 recombinations 0.28 eV (22%) too high. In rev-vdW-DF2, 29 differences between them of over 0.2 eV (0.87 on average) were 58% off, and 86% had the right sign. So rev-vdW-DF2 missed our pass mark (0.2 eV and 25%, with differences under 50% off and 85% right in sign). RPBE met it. Trends between faces are barely tested. No measured case had a halogen, a precursor or a large ligand, or was on Mo or a silicide. That check is of clean faces. Among spectators only two values were checked, water's binding among O on Ru and CO's barrier to burning among O on Rh (with 0.44 of a layer, against the measured 0.5), and the mean absolute error was 0.18 eV (20% of the mean size) in rev-vdW-DF2, 0.33 (37%) in r²SCAN+rVV10, 0.18 (21%) in optB88-vdW and 0.27 (30%) in RPBE. These are too few for a pass."], "members": [{"member": "none", "rev-vdW-DF2": -1.4, "r²SCAN+rVV10": -1.51, "optB88-vdW": -1.23, "RPBE": -0.46}, {"member": "tmm*, 2 in the cell, or 2.1 a nm² (tmm is trimethylenemethane, C4H6)", "note": "Its own record lists doubts. ", "rev-vdW-DF2": -1.07, "r²SCAN+rVV10": -1.16, "optB88-vdW": -1.02, "RPBE": 0.23}, {"member": "PF3*, 3 in the cell, or 3.1 a nm²", "note": "Its own record lists doubts.", "rev-vdW-DF2": -1.02, "r²SCAN+rVV10": -1.18, "optB88-vdW": -0.91, "RPBE": 0.31}, {"member": "CO*, 6 in the cell, or 6.2 a nm²", "note": "Its own record lists doubts.", "rev-vdW-DF2": -0.48, "r²SCAN+rVV10": -0.68, "optB88-vdW": -0.35, "RPBE": 0.98}, {"member": "Cl*, 7 in the cell, or 7.2 a nm²", "note": "Its own record lists doubts.", "rev-vdW-DF2": -0.24, "r²SCAN+rVV10": -0.2, "optB88-vdW": -0.26, "RPBE": 1.21}, {"member": "O*, 12 in the cell, or 12.3 a nm²", "note": "On the lowest proposed path DFT found no saddle, and its products relaxed straight back to the reactants. The path may rise further, so the barrier is a lower bound for it. Its own record lists doubts. ", "rev-vdW-DF2": 0.06, "r²SCAN+rVV10": -0.29, "optB88-vdW": 0.07, "RPBE": 1.06}, {"member": "Si*, 14 in the cell, or 14.4 a nm²", "note": "Its own record lists doubts.", "rev-vdW-DF2": 0.35, "r²SCAN+rVV10": 0.45, "optB88-vdW": 0.3, "RPBE": 1.02}, {"member": "Ru*, 16 in the cell, or 16.5 a nm²", "note": "In DFT a rough band between a minimum of the reactants and one of the products showed no saddle above both, so the top is the highest minimum on it. Its own record lists doubts.", "rev-vdW-DF2": -0.66, "r²SCAN+rVV10": -1.06, "optB88-vdW": -0.69, "RPBE": 0.1}], "agreement": {"margin": 0.05, "all methods but RPBE": {"on_each_member's_sign": {"agree": 7, "disagree": 1}, "on_each_pair's_order": {"agree": 26, "disagree": 1, "too_close_to_tell": 1}}, "all methods": {"on_each_member's_sign": {"agree": 2, "disagree": 6}, "on_each_pair's_order": {"agree": 21, "disagree": 4, "too_close_to_tell": 3}}, "r²SCAN+rVV10 against rev-vdW-DF2": {"on_each_member's_sign": {"agree": 7, "disagree": 1}, "on_each_pair's_order": {"agree": 26, "disagree": 1, "too_close_to_tell": 1}, "mean_difference": -0.146, "mean_absolute_difference_as_percent_of_the_mean_size": 27.5, "mean_absolute_difference_in_changes_between_members_as_percent_of_their_mean_size": 28.6}, "optB88-vdW against rev-vdW-DF2": {"on_each_member's_sign": {"agree": 8, "disagree": 0}, "on_each_pair's_order": {"agree": 27, "disagree": 0, "too_close_to_tell": 1}, "mean_difference": 0.0463, "mean_absolute_difference_as_percent_of_the_mean_size": 10.8, "mean_absolute_difference_in_changes_between_members_as_percent_of_their_mean_size": 13.6}, "RPBE against rev-vdW-DF2": {"on_each_member's_sign": {"agree": 3, "disagree": 5}, "on_each_pair's_order": {"agree": 21, "disagree": 4, "too_close_to_tell": 3}, "mean_difference": 1.11, "mean_absolute_difference_as_percent_of_the_mean_size": 168.8, "mean_absolute_difference_in_changes_between_members_as_percent_of_their_mean_size": 51.2}}}]}